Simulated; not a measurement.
{"formula": "CuCrF5", "space_group": "C2/c", "property": "electric field gradients and quadrupole couplings", "method": {"name": "r²SCAN+U (U = 3 eV on Cu and 1 eV on Cr)", "program": "dft", "known_error": "In our tests on 74 crystals, none a known magnet or with a U, 83 quadrupole couplings lay typically 10% from the measured ones, but small ones can be far off, and in four salts with nearly degenerate d orbitals Fe's Mössbauer splittings were mostly 1.6 to 3 times too large."}, "notes": ["The gradients are for atoms at rest. Vzz is the tensor's principal value of largest size. A coupling is the size of eQVzz/h, for the isotope's tabulated quadrupole moment Q (Stone, IAEA, INDC(NDS)-0833, 2021). A site's number counts its element's sites in the structure's order.", "The gradients are those of the magnetic state, whose order, uneven filling of the orbitals or slight distortion can give a site a gradient or an asymmetry that the structure's symmetry forbids. Where it makes a site's atoms differ, the largest is given. An NQR line leaves out the hyperfine field of that order, which would split it.", "The remaining notes are on the crystal's structure and ground state.", "In our tests on five chlorides and bromides, the gap in r²SCAN with a U was up to 1.5 eV too narrow. We have tested no fluoride, whose gap may be several eV too narrow.", "r²SCAN+U can choose the wrong magnetic order, or give one to a crystal that really has none."], "caution": "Some of these results are doubtful; see the notes after them.", "structure": {"cell": {"a": 8.3, "b": 6.186, "c": 7.341, "beta": 116.15}, "sites": [["Cu", "4e", 0, 0.4726, 0.25], ["Cr", "4a", 0, 0, 0], ["F", "4e", 0, 0.0947, 0.25], ["F", "8f", 0.025, 0.2988, 0.9655], ["F", "8f", 0.2523, 0.044, 0.6373]], "relaxed_in": "r²SCAN+U (U = 3 eV on Cu and 1 eV on Cr)", "starting_structure": "a calculated one from the Open Quantum Materials Database"}, "values": {"sites": {"Cu": {"Vzz_1e21_V_per_m2": 25.8, "asymmetry": 0.02, "Vzz_axis": "towards a neighbouring F", "isotope": "63Cu", "quadrupole_coupling_size_MHz": 137, "highest_NQR_line_MHz": 68.6}, "Cr": {"Vzz_1e21_V_per_m2": 3.25, "asymmetry": 0.8, "isotope": "53Cr", "quadrupole_coupling_size_MHz": 11.8, "highest_NQR_line_MHz": 6.49}, "F1": {"Vzz_1e21_V_per_m2": 10.3, "asymmetry": 0.85}, "F2": {"Vzz_1e21_V_per_m2": 9.69, "asymmetry": 0.73}, "F3": {"Vzz_1e21_V_per_m2": 16.0, "asymmetry": 0.01}}}, "ground_state": {"method": "r²SCAN+U", "program": "dft", "energy_above_hull_meV_per_atom": 52, "magnetic_order": "antiferromagnetic"}, "notes_on_the_results": {"notes": ["By Löwdin's projections, Cu's d orbitals hold 9.12 electrons, and dxy + dx²−y² − (dxz + dyz)/2 − dz² is +0.83, with z along the axis of Vzz. These counts move charge from anions to cations, so they compare only between sites with like neighbours, and to about 0.03 electron. A positive imbalance makes Vzz more positive, but uneven p orbitals, which aren't counted, often outweigh it.", "Where the asymmetry is near 1, Vzz's sign and axis say little.", "The remaining notes are on the crystal's structure and ground state.", "The electrons with a U may settle in several states, and this is the lowest that a search found in this cell."]}, "run_times": {"this_property": ["r²SCAN+U single point with electric field gradients (28 atoms, 120 k-points, spin-polarised): 34 s on 16 vCPUs (AMD EPYC).", "r²SCAN+U single point (28 atoms, 120 k-points, spin-polarised): 44 s on 16 vCPUs (AMD EPYC).", "Together these used 21 vCPU-minutes."]}}